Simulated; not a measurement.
{"formula": "PrZn2", "space_group": "Imma", "property": "Bader charges", "method": {"name": "r²SCAN, with Bader's analysis of the density", "program": "our DFT code", "known_error": "In our tests on ten compounds of lanthanides with 4f in the core, our DFT code's charge on the lanthanide was 0.03 to 0.08 e higher than VASP's, and no other element's differed by more."}, "notes": ["A Bader charge is not an oxidation state: in a salt it's usually smaller, and in an alloy it also counts how the atoms share the space.", "Our own script averages the atoms' charges, and gives any maximum of the density on a bond between two like atoms of a non-metal or metalloid to those atoms.", "Electrons between the atoms, as in an electride, count as an atom's unless the density has a maximum there.", "The remaining notes are on the crystal's structure and ground state.", "Pr is calculated as trivalent, with its 4f electrons held in the core, so their moment and levels are left out. Its PAW file is pslibrary's, regenerated with an added f projector that was set by agreement with VASP."], "caution": "The crystal's structure or ground state is in some doubt; see the notes after the results.", "structure": {"cell": {"a": 4.597, "b": 7.521, "c": 7.465}, "sites": [["Pr", "4e", 0, 0.25, 0.0399], ["Zn", "8h", 0, 0.058, 0.6646]], "relaxed_in": "r²SCAN", "starting_structure": "a calculated one from the Materials Project"}, "values": {"mean_charges_e": {"Pr": 1.33, "Zn": -0.66}, "mean_basin_volumes_Å3": {"Pr": 22.8, "Zn": 20.9}}, "ground_state": {"method": "r²SCAN", "program": "our DFT code", "energy_above_hull_meV_per_atom": 0, "magnetic_order_without_4f_moments": "none"}, "notes_on_the_results": {"notes": ["The remaining notes are on the crystal's structure and ground state.", "Only estimates put some other structures of this formula higher, so one may still be lower. They rest partly on a stored DFT result in VASP's r²SCAN, shifted by a fit to the scale of our DFT code's r²SCAN, and partly on a structure that a learned potential relaxed, and DFT didn't."]}, "run_times": {"this_property": ["Our DFT code, r²SCAN single point with Bader charges (6 atoms, 768 k-points): 27 s on 4 vCPUs (AMD EPYC)."]}}